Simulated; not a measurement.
{"subject": "a clean grain boundary", "material": "Ti (hcp)", "boundary": "(11-27)[1-100] symmetric tilt boundary", "method": "Plane-wave PAW DFT in our DFT code, at 0 K, without vibrations or spin–orbit coupling. The cell is a periodic bicrystal of 86 atoms, with two equivalent boundaries about 13 Å apart. r²SCAN relaxed its atoms (to 0.01 eV/Å, from a shaken start in place of the program's test for saddles) and its third vector, with the other two held at r²SCAN's bulk lattice. The boundary's energy is the bicrystal's excess over the perfect crystal, on the same k-points in the plane. The work of separation is the energy to part one boundary into two faces in the same repeat, so it has no plastic work and no larger reconstruction. The faces are as the cut leaves them, and may keep part of the boundary. r²SCAN relaxed the faces on a coarser mesh, and their energy is on the bicrystal's. The values in PBEsol and RPBE are single points on r²SCAN's structures, scaled evenly to each method's own bulk volume. The bicrystal's mesh has 56 k-points, a Gaussian smearing of 0.15 eV is extrapolated to none, and the smooth cutoff's middle is 450 eV in r²SCAN, 450 eV in PBEsol and 450 eV in RPBE. The search for lower electronic states was on for these energies.", "search": "Potentials only proposed the structures. 613 trials, many with annealing, varied the grains' slide and the boundary's number of atoms, in repeats of up to 2 coincidence cells. Most ran on the learned potential NEP89, and the learned potential PET-MAD ranked the best. The first two searches, which were independent, ended on the same energy. r²SCAN relaxed 5 candidates, and this is the lowest that ended soundly, or the simplest within 0.003 J/m² plus 0.7% of it. The cut is the weakest that the potential found among 82 flat and wavy ones, with the two weakest compared in r²SCAN.", "lab_check": "This sort missed its lab check, of clean boundaries in metals. The median of three of our higher-energy boundaries stood for a polycrystal. The energies were measured hot, and ours are at 0 K. Works of separation are unchecked.", "our_tests": "These are of samples from all our crystals. Of 62 boundaries searched again, about three times as long and from other seeds, 4 fell by 3 to 5% in energy and no other by over 1%. In 30, grains 1.7 times as thick changed the energy by 1.3% on average (at most 6.5%), and the excess volume by 0.03 Å (10% of its mean). Relaxing 13 again, with no symmetry and the program's own tolerances and test for saddles, left 12 within 0.5%, while one grain of the other transformed. On six, VASP's r²SCAN was within 3% of our DFT code's in the work of separation, and in the energy within 4%, or 0.003 J/m² for a twin of 0.02.", "doubts": ["In our r²SCAN single points the ω phase lies about 15 meV an atom below hcp, so an ω-like core would be favoured.", "Some of these results are doubtful; see the notes after them."], "geometry": {"relation": "The upper grain is the lower one turned by 180° about the boundary's normal.", "disorientation_deg": 49, "lower_grain's_directions": {"x": "[1-100]", "y": "[7 7 -14 -6]"}, "r²SCAN_lattice_constants_A": [2.936, 2.936, 4.638], "in_series": ["symmetric tilt about [1-100], at 49° (the tilt angle, which is 0° on (0001))"]}, "boundary_energy_J_m2": {"r²SCAN": 0.78, "PBEsol": 0.728, "RPBE": 0.756}, "work_of_separation_J_m2": {"r²SCAN": 3.56, "PBEsol": 3.97, "RPBE": 3.2}, "agreement": "The methods agree on the sign of the boundary's energy, and span 7% of r²SCAN's value. The methods agree on the sign of the work of separation, and span 22% of r²SCAN's value.", "r²SCAN_plain_faces": {"about": "r²SCAN relaxed the perfect crystal's slab, 14 Å thick or more and in its smallest repeat, at the flat cut on this plane that the potential found weakest. Where the grains' planes differ, it's the mean of their two slabs. The work to those faces is the work of that cleaving less the boundary's energy. ", "work_of_cleaving_the_perfect_crystal_J_m2": 4.15, "work_of_separation_to_those_faces_J_m2": 3.37}, "r²SCAN_form": {"about": "A bond joins atoms within 3.52 Å. An atom is disturbed if its nearest shells, of twelve or more atoms, lie, as a root mean square, over a tenth of the shortest bond from their places in either grain. A hole's radius is the distance from its middle to the nearest nucleus. Counts are for one boundary.", "excess_volume_A3_per_A2": 0.0, "repeat_in_coincidence_cells": 1, "repeat's_area_A2": 57.3, "the_boundary's_plane_is": "a mirror", "disturbed_atoms_per_nm2": 47.1, "net_bonds_missing_per_nm2": -3.5, "bonds_cut_in_separation_per_nm2": 50.6, "shortest_distances_A": {"bicrystal": {"Ti–Ti": 2.49}, "bulk": {"Ti–Ti": 2.87}}, "roomiest_hole's_radius_A": {"bicrystal": 2.11, "bulk": 2.05}}, "r²SCAN_sites": {"about": "The 12 most disturbed of the boundary's unlike sites, and then the bulk's.", "columns": ["element", "height_over_the_boundary_A", "in_each_repeat", "bonds", "shortest_bond_A", "mean_bond_A", "voronoi_volume_A3", "moment_muB"], "rows": [["Ti", 0.0, 1, 11, 2.62, 2.91, 17.0, 0.58], ["Ti", 0.0, 1, 12, 2.56, 2.9, 16.2, 0.33], ["Ti", 0.0, 1, 15, 2.81, 3.14, 19.9, -0.32], ["Ti", 0.0, 1, 14, 2.69, 3.05, 18.6, 0.17], ["Ti", 0.0, 1, 12, 2.79, 2.89, 16.8, -0.21], ["Ti", 1.25, 2, 11, 2.49, 2.87, 16.6, -0.17], ["Ti", 1.41, 2, 11, 2.72, 2.89, 17.4, 0.34], ["Ti", 1.5, 2, 13, 2.73, 2.98, 17.4, -0.01], ["Ti", 2.32, 2, 12, 2.62, 2.92, 16.5, 0.06], ["Ti", 1.54, 2, 13, 2.82, 3.02, 18.8, -0.27], ["Ti", 2.7, 2, 12, 2.72, 2.93, 17.4, 0.04], ["Ti", 2.51, 2, 12, 2.56, 2.9, 16.5, -0.1], ["Ti", "bulk", null, 12, 2.87, 2.9, 17.3, 0.0]]}, "r²SCAN_other_forms": [{"repeat_in_coincidence_cells": 1, "boundary_energy_J_m2": 0.792, "excess_volume_A3_per_A2": 0.04}, {"repeat_in_coincidence_cells": 1, "boundary_energy_J_m2": 0.846, "excess_volume_A3_per_A2": 0.01}], "r²SCAN_structure": {"about": "The relaxed bicrystal, in Cartesian Å. One boundary lies at z = 12.98, and the other at about 0.", "cell": [[5.085, 0.0, 0.0], [2.542, 11.273, 0.0], [0.0, 0.0, 25.963]], "atoms": ["Ti 1.85 0.95 0.00", "Ti 5.98 6.14 0.00", "Ti 6.96 10.99 0.00", "Ti 3.88 4.44 0.00", "Ti 4.13 9.33 0.00", "Ti 3.40 6.95 1.25", "Ti 4.20 2.11 1.41", "Ti 6.28 8.60 1.50", "Ti 1.66 3.63 1.54", "Ti 3.29 10.20 2.32", "Ti 4.25 4.73 2.51", "Ti 5.82 11.13 2.70", "Ti 1.51 6.22 3.06", "Ti 1.02 1.44 3.23", "Ti 4.32 7.87 3.58", "Ti 3.32 2.74 4.08", "Ti 6.80 8.89 4.25", "Ti 5.94 3.95 4.46", "Ti 4.22 10.45 4.94", "Ti 3.48 5.52 5.08", "Ti 4.32 0.45 5.34", "Ti 5.87 6.76 5.83", "Ti 1.61 1.76 6.07", "Ti 3.42 8.06 6.29", "Ti 4.20 3.22 6.69", "Ti 6.02 9.51 6.91", "Ti 1.76 4.51 7.15", "Ti 3.31 10.83 7.64", "Ti 4.15 5.76 7.90", "Ti 3.41 0.83 8.04", "Ti 1.69 7.33 8.52", "Ti 0.83 2.38 8.73", "Ti 4.31 8.54 8.91", "Ti 3.31 3.41 9.40", "Ti 6.61 9.83 9.75", "Ti 6.12 5.05 9.92", "Ti 1.81 0.15 10.28", "Ti 3.38 6.55 10.47", "Ti 4.33 1.07 10.66", "Ti 5.97 7.64 11.44", "Ti 1.34 2.68 11.48", "Ti 3.43 9.16 11.57", "Ti 4.22 4.32 11.74", "Ti 5.77 10.33 12.98", "Ti 1.65 5.14 12.98", "Ti 0.67 0.28 12.98", "Ti 3.75 6.83 12.98", "Ti 3.50 1.94 12.98", "Ti 4.22 4.32 14.23", "Ti 3.43 9.16 14.39", "Ti 1.34 2.68 14.49", "Ti 5.97 7.64 14.52", "Ti 4.33 1.07 15.30", "Ti 3.38 6.55 15.50", "Ti 1.81 0.15 15.68", "Ti 6.12 5.05 16.04", "Ti 6.61 9.83 16.21", "Ti 3.31 3.41 16.56", "Ti 4.31 8.54 17.06", "Ti 0.83 2.38 17.23", "Ti 1.69 7.33 17.44", "Ti 3.41 0.83 17.92", "Ti 4.15 5.76 18.07", "Ti 3.31 10.83 18.32", "Ti 1.76 4.51 18.81", "Ti 6.02 9.51 19.05", "Ti 4.20 3.22 19.28", "Ti 3.42 8.06 19.67", "Ti 1.61 1.76 19.89", "Ti 5.87 6.76 20.13", "Ti 4.32 0.45 20.63", "Ti 3.48 5.52 20.88", "Ti 4.22 10.45 21.03", "Ti 5.94 3.95 21.50", "Ti 6.80 8.89 21.72", "Ti 3.32 2.74 21.89", "Ti 4.32 7.87 22.38", "Ti 1.02 1.44 22.74", "Ti 1.51 6.22 22.90", "Ti 5.82 11.13 23.27", "Ti 4.25 4.73 23.45", "Ti 3.29 10.20 23.64", "Ti 1.66 3.63 24.43", "Ti 6.28 8.60 24.46", "Ti 4.20 2.11 24.55", "Ti 3.40 6.95 24.72"]}, "notes_on_the_results": {"doubts": ["A lower candidate was set aside, since its grains had distorted to their middles or its relaxation hadn't ended.", "With all its atoms free, the cleaved cell's thin grains or its second boundary changed, and r²SCAN's work of separation was 3.41 J/m². So the half of it around that boundary was held, which can leave the work a few per cent high.", "On the final mesh the cleaved cell has a force of 0.4 eV/Å left, counting its held atoms.", "The grains are distorted even in their middles (an atom's neighbours lie up to 0.21 Å from their places), so the two boundaries interact. ", "Its other forms may differ from it only in their grains' thickness.", "63% of the cell's atoms fit neither grain, so this is a wide layer, perhaps of another phase, whose energy needn't be a sharp boundary's and may depend on the cell.", "In r²SCAN the bicrystal is spin-polarised.", "In r²SCAN, PBEsol and RPBE the cleaved cell is spin-polarised."]}, "run_times": ["search for the boundary's low forms, on the learned potential NEP89 (in LAMMPS) and the learned potential PET-MAD, 2 runs: 368 to 377 s each on 16 vCPUs (AMD EPYC).", "r²SCAN relaxation of the bulk, in our DFT code (2 atoms): 21 s on 16 vCPUs (AMD EPYC).", "r²SCAN relaxation of one form of the boundary, with single points of it and of the perfect crystal, in our DFT code, 4 runs (82 to 88 atoms): 517 to 749 s each on 16 vCPUs (Intel Xeon, Intel Xeon 6975P-C).", "r²SCAN relaxation of one form of the boundary, with single points of it and of the perfect crystal, in our DFT code (170 atoms): 451 s on 32 vCPUs (Intel Xeon).", "r²SCAN single points of the bicrystal and the perfect crystal, in our DFT code, 3 runs (82 to 86 atoms): 120 to 185 s each on one H100.", "search for the weakest cut, on the learned potential PET-MAD, 2 runs (86 atoms): 113 to 160 s each on 16 vCPUs (AMD EPYC).", "r²SCAN relaxation and single point of the cleaved cell, in our DFT code, 5 runs (48 to 86 atoms): 173 to 649 s each on one H100.", "PBEsol relaxation of the bulk, in our DFT code (2 atoms): 16 s on 16 vCPUs (AMD EPYC).", "PBEsol single points of the bicrystal and the perfect crystal, in our DFT code (86 atoms): 30 s on one H100.", "PBEsol single point of the cleaved cell, in our DFT code (86 atoms): 66 s on one H100.", "RPBE relaxation of the bulk, in our DFT code (2 atoms): 20 s on 16 vCPUs (AMD EPYC).", "RPBE single points of the bicrystal and the perfect crystal, in our DFT code (86 atoms): 28 s on one H100.", "RPBE single point of the cleaved cell, in our DFT code (86 atoms): 74 s on one H100.", "search for the perfect crystal's weakest flat cut, on the learned potential PET-MAD (48 atoms): 34 s on 8 vCPUs (AMD EPYC)."]}